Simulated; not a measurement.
{"material": "amorphous SiO₂/largely crystalline HfO₂ with an oxide layer of 75% Tc and 25% Be", "family": "dipole layers between amorphous silica and largely crystalline hafnia", "design": {"dopant": "Be", "codopant": "Tc", "share": 75}, "added_cations_1e14_per_cm2": {"Be": 1.81, "Tc": 5.44}, "method": "Learned potentials made this structure. NEP89 quenched the two films, and PET-MAD relaxed them, and then, with every mass set to 25 u, melted the middle of the stack at 5000 K, held it at 3200 K for 4.5 ps, cooled it to 1400 K in 9 ps and then to 100 K, and relaxed it. r²SCAN at 500 eV (PAW, Γ point, dipole correction) then relaxed it for up to 12 steps, towards 0.12 eV/Å. Atoms tagged 0 stayed where the potentials put them, and those tagged 2 moved as one body. The undoped stacks' and crystalline oxides' values were calculated beforehand in the DFT code, with the same PAW files. A threshold shift is the vacuum step of a blank, which is the same stack with a layer of HfO₂, less this stack's. In trials with Tc alone, no chain of bonds joined the silica to the hafnia in 8 of 11 cells. The shift of such a cell is that of two separate faces with the oxide between them, and not of a bonded gate stack.", "check_against_measurements": "This method missed its check: for six elements, differences between mean shifts were 0.32 V off, where 0.25 was allowed and predicting no change gives 0.44. That supports a large change's direction, and not its size. The other quantities are unchecked. No measured shift was compared for Be. No measured shift was compared for Tc.", "limits": "There is no silicon channel, gate metal or fixed charge, and the layer was put at the interface by hand. The potentials have no explicit long-range electrostatics. PET-MAD's energies favour large dipoles more than r²SCAN's do, so it probably exaggerates differences between layers. The slab's free faces can set its gap. The melt's height is fixed by an assumed volume for each oxide, which the added thickness mostly repeats.", "note": "This is one small glass. Its step scatters from glass to glass by 0.6 to 1.2 V, depending on the layer, so only the mean of many is a prediction. A state's shares are as the DFT code divides it among the atoms, and another division would give other shares.", "zero_of_the_shifts": "The blank only adds HfO₂ to HfO₂, which should shift nothing, yet its vacuum step lies 0.26 ± 0.05 V from that of the stack with no layer, for an unknown cause. So the zero of these shifts is unsure by about that much, and those from the blank were mostly more negative than the measured ones.", "r2SCAN": {"vacuum_step_hafnia_less_silica_eV": -0.805, "slab_gap_eV": 1.484, "highest_filled_state_shares": {"Si": 0.0, "O": 0.94, "Hf": 0.06, "Tc": 0.0, "Be": 0.0}, "lowest_empty_state_shares": {"Si": 0.01, "O": 0.49, "Hf": 0.01, "Tc": 0.49, "Be": 0.0}, "threshold_shift_V": -1.036, "largest_force_left_eV_per_angstrom": 0.693, "dopants": {"Be": {"effective_coordination_number": 3.4, "oxygen_bond_angstrom": 1.599, "share_of_its_oxygens_on_Si": 0.17, "share_of_its_oxygens_on_Hf": 0.67}, "Tc": {"effective_coordination_number": 3.89, "oxygen_bond_angstrom": 1.716, "share_of_its_oxygens_on_Si": 0.08, "share_of_its_oxygens_on_Hf": 0.4}}, "Si_O_Si_bridges": 46, "oxygens_on_one_Si": 4, "O_O_bonds": 0}, "structure_from_the_learned_potentials": {"cell_angstrom": [10.5, 10.5, 31.0], "elements": "Si O O O O Si Si O O O Si O Si O O Si Si O Si Si O O O O O O O Si O O Si O O O O O O O Si O Si Si O O Si O Si O O O O Si O O O O Si O O O Si O O Si O O Si O O Si Si Si O O O O Hf O O Hf Hf O O O O O Hf O O O O O Hf O O O Hf O O O O O O Hf O O Hf Hf Hf O O O O O Hf O O Hf Hf Hf O O Hf O O Hf O O O O Hf Hf O O Hf O Hf O Hf Hf O Hf Hf O O Tc Tc O O O Tc Tc O O O O Be O O O O Tc Be O O O O O O Tc O O O O O", "tags": "1111101001001000110101010100110100111100100110101001001000011110010110111121112112111211121211222122111121221212211111122222212121221122221222221111111111111111111111111111111", "positions_angstrom": [[7.873, 1.407, 14.405], [1.618, 8.712, 18.311], [2.361, 8.551, 11.186], [7.47, 9.113, 11.812], [8.216, 4.483, 12.63], [1.683, 9.349, 5.747], [9.147, 6.922, 9.387], [3.358, 4.165, 8.343], [4.925, 0.256, 5.504], [8.676, 8.39, 9.81], [9.61, 0.079, 5.931], [5.833, 0.377, 7.971], [3.1, 1.984, 11.324], [0.012, 7.313, 8.623], [5.95, 8.423, 5.175], [5.747, 9.278, 8.241], [8.168, 2.004, 9.879], [2.364, 3.345, 11.763], [7.364, 8.308, 6.019], [5.882, 1.375, 11.882], [2.105, 6.207, 7.59], [0.248, 4.632, 12.185], [8.967, 1.576, 5.753], [6.828, 1.341, 13.189], [4.511, 8.769, 7.296], [5.721, 8.806, 9.742], [7.072, 8.589, 7.602], [4.584, 9.181, 5.702], [8.726, 0.527, 10.292], [2.17, 0.674, 11.675], [1.116, 0.447, 8.052], [7.192, 1.737, 18.102], [8.209, 4.13, 6.443], [3.106, 8.949, 5.024], [4.502, 2.168, 12.139], [2.63, 6.054, 12.058], [6.686, 2.009, 10.602], [5.271, 10.387, 11.693], [8.014, 2.541, 6.675], [8.266, 6.064, 8.344], [7.815, 4.452, 14.183], [0.682, 6.831, 7.218], [0.907, 7.991, 6.14], [10.369, 9.513, 11.582], [5.883, 8.95, 11.337], [1.533, 2.036, 8.037], [8.838, 9.532, 10.926], [8.243, 2.182, 8.247], [1.504, 5.029, 9.935], [2.145, 10.183, 7.059], [6.48, 2.259, 6.267], [1.405, 9.864, 11.032], [10.131, 0.107, 7.489], [10.202, 5.732, 6.563], [7.732, 0.481, 15.678], [7.892, 6.78, 5.85], [8.597, 5.654, 6.794], [3.987, 2.076, 7.077], [8.492, 9.428, 5.612], [9.196, 5.962, 10.677], [1.715, 4.794, 11.538], [3.603, 6.569, 9.741], [9.058, 3.233, 10.51], [5.31, 1.259, 6.708], [0.48, 10.253, 5.053], [3.456, 1.954, 9.734], [3.064, 2.584, 8.275], [1.228, 10.264, 9.488], [4.833, 7.768, 11.841], [2.675, 5.5, 8.91], [3.373, 7.265, 11.22], [9.301, 4.55, 11.453], [9.148, 3.553, 18.698], [9.014, 0.252, 20.161], [1.987, 9.362, 24.162], [0.314, 2.387, 15.576], [6.115, 6.445, 18.493], [7.233, 5.47, 22.304], [8.986, 9.362, 24.161], [5.406, 1.123, 21.8], [0.238, 9.426, 19.902], [3.737, 9.035, 25.975], [1.382, 8.394, 21.078], [7.985, 6.377, 17.737], [7.115, 8.149, 22.29], [1.983, 1.389, 23.961], [2.333, 6.97, 21.888], [10.242, 2.893, 21.481], [6.501, 4.333, 18.667], [5.486, 4.11, 24.161], [0.184, 5.629, 22.282], [8.987, 4.113, 24.164], [5.646, 6.826, 21.829], [3.611, 0.437, 22.253], [3.736, 1.342, 25.915], [0.235, 6.595, 25.926], [3.738, 10.474, 24.444], [5.001, 2.819, 21.053], [7.236, 6.593, 25.92], [1.987, 4.113, 24.159], [9.475, 8.482, 18.477], [3.867, 5.365, 22.351], [4.021, 7.949, 21.851], [8.82, 6.682, 21.848], [0.239, 3.784, 25.974], [4.992, 5.846, 20.051], [5.486, 7.889, 25.551], [0.235, 10.476, 24.445], [9.076, 1.382, 21.829], [7.235, 3.784, 25.976], [2.104, 5.65, 20.328], [0.235, 9.037, 25.974], [8.984, 1.39, 23.964], [7.285, 0.315, 22.279], [3.789, 4.298, 20.603], [8.015, 2.968, 14.803], [7.587, 2.59, 20.776], [7.563, 9.295, 20.599], [0.411, 4.52, 20.508], [8.986, 7.89, 25.552], [8.987, 6.641, 23.967], [3.738, 6.593, 25.923], [5.486, 2.638, 25.55], [5.484, 1.388, 23.965], [0.236, 1.343, 25.917], [1.838, 1.341, 21.699], [7.234, 9.035, 25.975], [2.197, 3.216, 21.192], [5.484, 6.636, 23.967], [2.036, 4.221, 16.351], [8.986, 2.638, 25.55], [1.985, 7.89, 25.555], [4.559, 3.284, 15.829], [9.458, 5.912, 20.03], [0.237, 5.228, 24.452], [5.487, 9.36, 24.159], [3.737, 5.227, 24.45], [7.237, 1.342, 25.922], [8.411, 9.517, 16.958], [7.237, 5.225, 24.449], [1.985, 6.641, 23.97], [1.986, 2.638, 25.547], [7.238, 10.476, 24.448], [3.736, 3.784, 25.975], [10.343, 10.22, 16.279], [5.105, 9.886, 18.383], [2.332, 3.165, 17.622], [7.05, 9.544, 18.454], [8.032, 8.091, 15.837], [8.365, 5.544, 15.143], [7.586, 3.045, 19.075], [1.563, 7.258, 17.354], [1.046, 3.369, 18.762], [1.678, 0.392, 14.287], [5.77, 10.384, 20.249], [2.431, 1.582, 17.054], [9.285, 6.774, 18.592], [4.828, 8.155, 18.214], [5.468, 5.873, 16.497], [3.009, 6.411, 17.562], [6.148, 4.675, 13.991], [0.231, 0.83, 14.982], [8.16, 6.614, 16.181], [3.754, 3.633, 18.552], [0.214, 6.243, 17.828], [0.196, 0.279, 22.365], [1.315, 0.597, 19.998], [5.208, 0.07, 16.861], [3.722, 0.11, 19.002], [4.866, 4.827, 15.237], [6.956, 7.374, 20.045], [9.382, 0.919, 13.754], [9.354, 8.473, 21.181], [3.518, 5.478, 14.516], [1.415, 7.676, 15.731]]}, "structure_after_r2SCAN": {"cell_angstrom": [10.5, 10.5, 31.0], "elements": "Si O O O O Si Si O O O Si O Si O O Si Si O Si Si O O O O O O O Si O O Si O O O O O O O Si O Si Si O O Si O Si O O O O Si O O O O Si O O O Si O O Si O O Si O O Si Si Si O O O O Hf O O Hf Hf O O O O O Hf O O O O O Hf O O O Hf O O O O O O Hf O O Hf Hf Hf O O O O O Hf O O Hf Hf Hf O O Hf O O Hf O O O O Hf Hf O O Hf O Hf O Hf Hf O Hf Hf O O Tc Tc O O O Tc Tc O O O O Be O O O O Tc Be O O O O O O Tc O O O O O", "tags": "1111101001001000110101010100110100111100100110101001001000011110010110111121112112111211121211222122111121221212211111122222212121221122221222221111111111111111111111111111111", "positions_angstrom": [[7.572, 1.922, 14.445], [1.463, 9.273, 18.448], [2.296, 8.537, 11.176], [7.441, 9.104, 11.796], [8.139, 4.702, 12.688], [1.683, 9.349, 5.747], [9.127, 6.965, 9.374], [3.358, 4.165, 8.343], [4.925, 0.256, 5.504], [8.666, 8.45, 9.765], [9.61, 0.079, 5.931], [5.833, 0.377, 7.971], [3.022, 1.982, 11.318], [0.012, 7.313, 8.623], [5.95, 8.423, 5.175], [5.747, 9.278, 8.241], [8.098, 2.05, 9.881], [2.252, 3.333, 11.717], [7.364, 8.308, 6.019], [5.813, 1.45, 11.826], [2.105, 6.207, 7.59], [0.176, 4.669, 12.17], [8.967, 1.576, 5.753], [6.796, 1.557, 13.092], [4.511, 8.769, 7.296], [5.693, 8.83, 9.747], [7.072, 8.589, 7.602], [4.584, 9.181, 5.702], [8.658, 0.583, 10.33], [2.127, 0.661, 11.708], [1.116, 0.447, 8.052], [6.414, 2.313, 17.992], [8.209, 4.13, 6.443], [3.106, 8.949, 5.024], [4.42, 2.201, 12.115], [2.591, 6.033, 12.041], [6.577, 2.046, 10.505], [5.273, 10.428, 11.704], [8.014, 2.541, 6.675], [8.266, 6.064, 8.344], [7.554, 4.943, 14.168], [0.682, 6.831, 7.218], [0.907, 7.991, 6.14], [10.317, 9.552, 11.573], [5.847, 8.976, 11.342], [1.533, 2.036, 8.037], [8.794, 9.567, 10.916], [8.243, 2.182, 8.247], [1.471, 5.044, 9.906], [2.145, 10.183, 7.059], [6.48, 2.259, 6.267], [1.359, 9.869, 11.041], [10.131, 0.107, 7.489], [10.202, 5.732, 6.563], [7.447, 0.963, 15.689], [7.892, 6.78, 5.85], [8.597, 5.654, 6.794], [3.987, 2.076, 7.077], [8.492, 9.428, 5.612], [9.15, 6.042, 10.687], [1.642, 4.798, 11.509], [3.589, 6.57, 9.75], [8.908, 3.309, 10.57], [5.31, 1.259, 6.708], [0.48, 10.253, 5.053], [3.422, 1.938, 9.735], [3.064, 2.584, 8.275], [1.217, 10.271, 9.492], [4.777, 7.808, 11.843], [2.675, 5.5, 8.91], [3.328, 7.269, 11.222], [9.206, 4.64, 11.485], [8.655, 3.85, 18.375], [8.782, 1.014, 20.059], [1.773, 10.182, 24.086], [-0.414, 3.41, 15.985], [5.97, 7.149, 18.457], [7.024, 6.235, 22.246], [8.771, 10.182, 24.085], [5.21, 1.88, 21.696], [0.04, 10.218, 19.893], [3.523, 9.855, 25.899], [1.158, 9.325, 21.195], [7.83, 7.078, 17.668], [6.873, 8.928, 22.185], [1.768, 2.209, 23.885], [2.119, 7.824, 21.825], [9.61, 3.873, 21.301], [6.162, 5.017, 18.442], [5.272, 4.93, 24.085], [-0.042, 6.479, 22.226], [8.773, 4.934, 24.088], [5.427, 7.557, 21.751], [3.446, 1.135, 22.186], [3.522, 2.163, 25.839], [0.021, 7.415, 25.849], [3.524, 11.294, 24.368], [4.488, 3.504, 21.012], [7.022, 7.414, 25.844], [1.773, 4.933, 24.083], [9.299, 9.197, 18.497], [3.628, 6.146, 22.273], [3.836, 8.715, 21.67], [8.576, 7.47, 21.761], [0.025, 4.604, 25.898], [4.846, 6.478, 19.99], [5.272, 8.709, 25.475], [0.021, 11.296, 24.369], [8.806, 2.18, 21.72], [7.021, 4.604, 25.9], [1.886, 6.51, 20.276], [0.021, 9.857, 25.898], [8.77, 2.21, 23.888], [7.079, 1.075, 22.199], [3.455, 5.108, 20.542], [7.329, 3.474, 14.834], [7.05, 3.178, 20.588], [7.349, 10.029, 20.486], [0.166, 5.338, 20.522], [8.771, 8.71, 25.475], [8.773, 7.461, 23.891], [3.523, 7.413, 25.847], [5.271, 3.458, 25.474], [5.27, 2.209, 23.888], [0.022, 2.163, 25.841], [1.73, 2.077, 21.618], [7.02, 9.855, 25.899], [1.777, 4.015, 21.125], [5.27, 7.457, 23.891], [1.9, 4.768, 16.132], [8.772, 3.458, 25.474], [1.771, 8.711, 25.478], [4.491, 4.329, 15.887], [9.273, 6.699, 19.908], [0.022, 6.048, 24.376], [5.273, 10.18, 24.082], [3.523, 6.047, 24.373], [7.023, 2.162, 25.845], [8.273, 10.04, 16.9], [7.023, 6.045, 24.373], [1.771, 7.461, 23.894], [1.772, 3.458, 25.47], [7.023, 11.296, 24.371], [3.522, 4.604, 25.898], [10.13, 11.062, 16.375], [4.827, 10.484, 18.332], [1.862, 3.926, 17.58], [6.786, 10.077, 18.315], [8.236, 8.622, 15.702], [8.2, 5.97, 15.148], [7.078, 3.59, 18.865], [1.472, 7.97, 17.296], [0.575, 4.534, 18.564], [1.43, 1.916, 14.518], [5.564, 11.125, 20.126], [1.655, 2.274, 17.215], [9.12, 7.514, 18.515], [4.547, 8.74, 18.269], [5.443, 6.915, 16.331], [2.779, 6.912, 17.528], [5.978, 5.523, 13.86], [-0.047, 1.925, 15.304], [8.146, 7.153, 16.108], [3.312, 4.204, 18.518], [-0.018, 7.094, 17.503], [-0.004, 1.202, 22.264], [1.098, 1.416, 19.921], [4.787, 0.562, 16.764], [3.441, 0.644, 19.0], [4.77, 5.811, 15.171], [6.827, 8.025, 20.018], [9.218, 1.779, 13.986], [9.136, 9.272, 21.148], [3.371, 6.442, 14.529], [1.536, 8.57, 15.742]]}, "run_times": ["melt and quench of 2 cells with the learned potential PET-MAD, 64 runs (175 atoms): 2,237 to 7,540 s each on 4 vCPUs (AMD EPYC, Intel Xeon).", "r²SCAN relaxation, 126 runs (175 atoms): 213 to 1,659 s each on 16 vCPUs (AMD EPYC, Intel Xeon).", "HSE06 single point, 3 runs (175 atoms): 982 to 1,616 s each on 16 vCPUs (AMD EPYC, Intel Xeon)."]}